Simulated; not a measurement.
{"formula": "GdMoO5", "space_group": "P2_1/c", "property": "magnetic ground state among collinear orders", "method": {"name": "r²SCAN", "program": "dft", "known_error": "On compounds whose moments are Gd's in our tests, it told rightly whether a magnet has a net moment or is an antiferromagnet in 74 of 88, and gave a net moment to 14 of the 68 antiferromagnets. Its competing phases and elements may have used one too. Put on one zero, their energies agreed within 0.13 meV per atom in nine of ten, but about one magnetic run in fifty ended in another state."}, "notes": ["The moments are spins alone, and a site's is that within a sphere whose radius is about 0.4 of its atom's shortest bond.", "The gap in r²SCAN is typically 20 to 30% too narrow, by our tests."], "caution": "Some of these results are doubtful; see the notes after them.", "structure": {"cell": {"a": 5.324, "b": 12.596, "c": 6.927, "beta": 116.42}, "sites": [["Gd", "4e", 0.1575, 0.0612, 0.2839], ["Mo", "4e", 0.4176, 0.1361, 0.8554], ["O", "4e", 0.0455, 0.5549, 0.9884], ["O", "4e", 0.2101, 0.0578, 0.9551], ["O", "4e", 0.2693, 0.6596, 0.419], ["O", "4e", 0.2722, 0.2389, 0.2659], ["O", "4e", 0.4845, 0.5771, 0.8392]], "relaxed_in": "r²SCAN", "starting_structure": "a calculated one from the Alexandria database"}, "values": {"magnetic_order": "antiferromagnetic", "kind_of_order_is_decided_in_this_method": false, "net_moment_μB_per_formula_unit": 0.0, "site_moments_μB": {"Gd": [6.85, -6.85]}, "list_of_orders": [{"order": "the ground state's order (spins opposed in all of the Gd–Gd pairs at 3.85 Å, all at 3.86 Å, all at 4.32 Å and none at 5.88 Å)", "energy_meV_per_magnetic_atom": -0.9}, {"order": "spins opposed in all of the Gd–Gd pairs at 3.85 Å, all at 3.86 Å, all at 4.32 Å and all at 5.88 Å", "energy_meV_per_magnetic_atom": -0.9}, {"order": "spins opposed in none of the Gd–Gd pairs at 3.85 Å, all at 3.86 Å, all at 4.32 Å and half at 5.88 Å", "energy_meV_per_magnetic_atom": -0.8}, {"order": "spins opposed in all of the Gd–Gd pairs at 3.85 Å, none at 3.86 Å, all at 4.32 Å and none at 5.88 Å", "energy_meV_per_magnetic_atom": -0.7}, {"order": "parallel spins", "energy_meV_per_magnetic_atom": 0}]}, "ground_state": {"method": "r²SCAN", "program": "dft", "energy_above_hull_meV_per_atom": 53}, "notes_on_the_results": {"notes": ["By their coarse meshes of k-points, the list's energies can be several meV off.", "The lowest orders that were compared lie within 1 meV per magnetic atom of each other, so in this method the crystal would order only below about 10 K, if at all, unless other pairs of spins couple more strongly.", "The magnetic order is undecided, since the lowest states are too close to rank with confidence. One of them has a net moment of 3.5 μB per formula unit, and the values are for another. Spins are opposed in all of the Gd–Gd pairs at 3.85 Å and in all at 3.86 Å. The spins form alternating (100) layers, 1.5 to 3.3 Å apart. The pairs that O bridges at over 140° are Gd–O–Gd at 4.32 Å (142°), all opposed.", "This is the lowest state found from 13 collinear starts. The list's distances and energies, per Gd, are from rougher runs with fewer k-points, on the structure relaxed from parallel spins. With the full k-points, and relaxed only where that promised a gain, this state lies 0.9 meV per Gd below parallel spins. Relaxing this order promised next to no gain, so its structure is the one to which the parallel start relaxed. In the rougher runs, an opposed order at −0.5 meV per Gd has a gap in r²SCAN that is 0.05 eV wider than parallel spins'. The list leaves out further states, from −0.7 up."]}}